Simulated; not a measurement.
{"formula": "Tl3AmSe3", "space_group": "P2_1/m", "property": "relaxed structure and formation energy", "method": {"name": "r²SCAN+rVV10", "program": "dft", "known_error": "On compounds of Pa to Cm in our tests, with or without rVV10, it missed over 50 measured formation enthalpies by 0.07 to 0.08 eV per atom and 147 volumes by 2.2% on average."}, "notes": ["DFT took every step of the relaxation. No distortion of lower symmetry was looked for, except any that an order of spins or orbitals brings, so the crystal may be unstable against one.", "The values with spin–orbit coupling rest on a further run, with no atom moved and the spins started along c. All the others leave it out. With Pa to Cm we haven't tested the coupling's effect on the formation energy against measurement, and it can differ much between functionals and between programs.", "The hull is built from a list of measured and predicted phases of these elements, in the same method. Most of those were relaxed by a learned potential and then loosely by DFT, which in a few left the potential's cell as it was.", "In our tests the cohesive energies of Th to Cm missed by up to 1 eV per atom.", "Without spin–orbit coupling, which lowers free atoms of Tl, Pb, Bi and Po, the cohesive energy is too high.", "The density takes Am's mass number as 243.", "The states at the Fermi level are averaged over about 0.1 eV.", "A label such as Tl1 counts that element's sites, in the structure's order.", "Our list of phases has no other structure of this formula, so none was compared.", "Nearly all the compounds of Am from which the hull is built are copies of like elements' compounds, so a missing competing phase is likelier than usual.", "A partly filled 5f shell has several states in r²SCAN, and a calculation can end in one that is up to 0.1 eV per atom above the lowest, with another gap and another ranking of the magnetic orders. In our tests against measurement, r²SCAN bound trivalent americium too weakly, by about 0.8 eV for each Am atom, and tetravalent by 0.4. So it can make americium divalent where it really isn't.", "The moments on americium are the spins alone, without the orbital moment. In trivalent americium, the usual kind, the orbital moment cancels the spin, so americium may really have no moment.", "Americium has no stable isotope, so this crystal is radioactive.", "r²SCAN puts the filled 5f levels of americium too high and the empty ones too low, which can close a gap, and then makes its magnetic order unreliable.", "r²SCAN+rVV10 can give a metal moments that are too large, or that the real one lacks, and can choose the wrong order."], "caution": "Some of these results are doubtful; see the notes after them.", "values": {"formation_energy_eV_per_atom": -0.934, "energy_above_hull_meV_per_atom": 18, "cohesive_energy_eV_per_atom": 3.47, "band_gap_eV": 0.0, "states_at_fermi_level_per_eV_per_atom": 0.38, "unenhanced_sommerfeld_coefficient_mJ_per_K2_per_mol_of_atoms": 0.9, "density_g_per_cm3": 8.06, "volume_Å3_per_atom": 32.16, "magnetic_order": "ferromagnetic", "kind_of_order_is_decided_in_this_method": false, "net_moment_μB_per_formula_unit": 6.0, "formation_energy_with_spin_orbit_eV_per_atom": -0.899, "band_gap_with_spin_orbit_eV": 0.0, "states_at_fermi_level_with_spin_orbit_per_eV_per_atom": 0.42, "dimensions_of_bonding": 3, "is_polar": false, "nearest_neighbours_Å": {"Am–Se": 2.89, "Tl–Se": 3.01}, "neighbours": {"Tl1": "5 Se (1 at 3.04, 2 at 3.25 and 2 at 3.27 Å)", "Tl2": "3 Se (2 at 3.01 and 1 at 3.03 Å) [TlSe₃ trigonal pyramid]", "Tl3": "4 Se (2 at 3.02, 1 at 3.18 and 1 at 3.37 Å) [TlSe₄, all to one side, with angles of 80, 83, 90 and 155°]", "Am": "6 Se at 2.89 to 2.92 Å [AmSe₆ octahedron, angles 85 to 95°]", "Se1": "2 Am at 2.90 Å and 4 Tl (1 at 3.03, 1 at 3.04 and 2 at 3.27 Å)", "Se2": "1 Am at 2.89 Å and 5 Tl (2 at 3.01, 2 at 3.02 and 1 at 3.37 Å)", "Se3": "3 Am (1 at 2.91 and 2 at 2.92 Å) and 3 Tl (1 at 3.18 and 2 at 3.25 Å)"}, "shortest_distances_of_other_pairs_Å": {"Tl–Tl": 3.84}, "lowest_mixture_of_other_formulas": [{"formula": "TlAmSe2", "space_group": "R-3m", "share_of_atoms": 0.571, "formation_energy_eV_per_atom": -1.347, "structure_is_by_analogy": true}, {"formula": "Tl2Se", "space_group": "P3", "share_of_atoms": 0.429, "formation_energy_eV_per_atom": -0.424, "structure_is_by_analogy": true}], "energy_above_that_mixture_meV_per_atom": 18}, "structure": {"cell": {"a": 8.762, "b": 4.276, "c": 12.159, "beta": 98.86}, "sites": [["Tl", "2e", 0.1005, 0.25, 0.3496], ["Tl", "2e", 0.1867, 0.25, 0.8539], ["Tl", "2e", 0.6753, 0.25, 0.887], ["Am", "2e", 0.61, 0.25, 0.3824], ["Se", "2e", 0.1643, 0.25, 0.6028], ["Se", "2e", 0.5705, 0.25, 0.1422], ["Se", "2e", 0.6172, 0.25, 0.6225]], "relaxed_in": "r²SCAN+rVV10", "before_relaxation": {"source": "a guess, made by putting other elements into another crystal's structure, with its cell estimated from like compounds, by learned potentials and a fit to DFT's volumes", "space_group": "P2_1/m", "cell": {"a": 9.081, "b": 4.279, "c": 12.503, "beta": 93.6}, "sites": [["Tl", "2e", 0.1157, 0.25, 0.3677], ["Tl", "2e", 0.1695, 0.25, 0.853], ["Tl", "2e", 0.6394, 0.25, 0.8767], ["Am", "2e", 0.6144, 0.25, 0.381], ["Se", "2e", 0.1622, 0.25, 0.6109], ["Se", "2e", 0.5961, 0.25, 0.1454], ["Se", "2e", 0.6104, 0.25, 0.6183]]}}, "notes_on_the_results": {"notes": ["Through its 5 Se, Tl1 shares edges with 4 Tl and 4 Am, and corners with 5 Tl (Tl–Se–Tl 76 to 173°) and 4 Am. Through its 3 Se, Tl2 shares edges with 1 Tl and 2 Am, and corners with 9 Tl (Tl–Se–Tl 74 to 174°). Through its 4 Se, Tl3 shares edges with 3 Tl and 2 Am, and corners with 8 Tl (Tl–Se–Tl 74 to 174°) and 2 Am. Through its 6 Se, Am shares edges with 8 Tl and 4 Am, and corners with 6 Tl.", "The formation energy is relative to hcp Tl, double hcp Am (antiferromagnetic in r²SCAN+rVV10, unlike the real metal) and trigonal Se.", "The magnetic order is undecided, since the lowest states are too close to rank with confidence."]}, "run_times": {"relaxation_and_ground_state": ["r²SCAN+rVV10 single point (14 atoms, 24 k-points, spin-polarised): 2.1 min on 4 vCPUs (Intel Xeon).", "r²SCAN+rVV10 single point, 21 runs (spin-polarised, light settings): from 32 s (14 atoms, 200 k-points) to 4.1 min (28 atoms, 60 k-points) on 16 vCPUs, summing to 38 min.", "r²SCAN+rVV10 single point (56 atoms, 50 k-points, spin-polarised, light settings): 16 min on 32 vCPUs (Intel Xeon).", "r²SCAN+rVV10 relaxation, 7 runs (spin-polarised): from 84 s (14 atoms, 192 k-points, 2 steps) to 16 min (28 atoms, 42 k-points, 15 steps) on 16 vCPUs, summing to 43 min.", "r²SCAN+rVV10 single point with band energies, 3 runs (14 atoms, 216 k-points, spin-polarised): from 2.7 min (bands at 8 k-points) to 3.9 min (bands at 155 k-points) on 16 vCPUs (Intel Xeon), summing to 9.6 min.", "r²SCAN+rVV10 single point with density of states (14 atoms, 48 k-points, 384-point k-mesh for the density of states, spin-polarised): 59 s on 16 vCPUs (AMD EPYC).", "r²SCAN+rVV10+SOC single point with density of states (14 atoms, 48 k-points, 384-point k-mesh for the density of states): 9.4 min on 16 vCPUs (AMD EPYC).", "Together these used 36 vCPU-hours."]}}